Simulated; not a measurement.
{"formula": "ZnAlF5·2H2O", "space_group": "Imma", "property": "infrared spectrum", "method": {"name": "r²SCAN, from the harmonic vibrations at Γ and the Born charges", "program": "dft", "known_error": "In our tests of r²SCAN on 200 measured infrared and Raman lines of 41 crystals, half of the frequencies were within 1.6% and nine in ten within 7%, soft ones worst, but no intensity was compared with a measurement."}, "notes": ["By symmetry, the optical modes are 9Ag + 7B1g + 8B2g + 9B3g, seen in Raman spectra alone; 12B1u + 11B2u + 10B3u, seen in infrared spectra alone; and 9Au, seen in neither.", "Only a few kinds of bond are examined in naming a mode's motion, so it may also stretch others.", "The lines are at their harmonic, transverse frequencies. Stability away from Γ wasn't calculated. Intensities are areas, averaged over directions and for a mole of the formula as it's written. A relative one has the largest as 100, and is null where symmetry forbids the line. Brackets give the direction of the field that is absorbed. Only the main shares of the kinetic energy are given.", "Harmonic stretches of bonds to H lie several per cent above the real ones.", "The remaining notes are on the crystal's structure and ground state.", "The gap in r²SCAN is typically 20 to 30% too narrow, by our tests."], "values": {"infrared_active_lines": 33, "strongest_line_cm-1": 3612, "its_intensity_km_per_mol": 2219, "total_intensity_km_per_mol": 6994, "highest_polar_longitudinal_frequency_cm-1": 3672, "lines": [{"frequency_cm-1": 83, "symmetry": "B2u (∥ b)", "relative_intensity": 3, "raman_active": false, "kinetic_energy": "O 73%, Zn 17%", "motion": "shifts H₂O groups"}, {"frequency_cm-1": 85, "symmetry": "B1u (∥ c)", "relative_intensity": 0, "raman_active": false, "kinetic_energy": "O 78%, Zn 15%", "motion": "shifts H₂O groups"}, {"frequency_cm-1": 105, "symmetry": "B1g", "relative_intensity": null, "raman_active": true, "kinetic_energy": "F 93%"}, {"frequency_cm-1": 106, "symmetry": "B3g", "relative_intensity": null, "raman_active": true, "kinetic_energy": "F 54%, O 44%"}, {"frequency_cm-1": 109, "symmetry": "B2u (∥ b)", "relative_intensity": 0, "raman_active": false, "kinetic_energy": "Zn 65%, O 29%"}, {"frequency_cm-1": 121, "symmetry": "Au", "relative_intensity": null, "raman_active": false, "kinetic_energy": "Zn 65%, F 24%"}, {"frequency_cm-1": 133, "symmetry": "Ag", "relative_intensity": null, "raman_active": true, "kinetic_energy": "O 95%", "motion": "shifts H₂O groups"}, {"frequency_cm-1": 133, "symmetry": "B1u (∥ c)", "relative_intensity": 0, "raman_active": false, "kinetic_energy": "Zn 66%, O 18%"}, {"frequency_cm-1": 142, "symmetry": "B3g", "relative_intensity": null, "raman_active": true, "kinetic_energy": "O 53%, F 47%"}, {"frequency_cm-1": 152, "symmetry": "B1u (∥ c)", "relative_intensity": 6, "raman_active": false, "kinetic_energy": "Zn 57%, F 36%"}, {"frequency_cm-1": 157, "symmetry": "B3u (∥ a)", "relative_intensity": 0, "raman_active": false, "kinetic_energy": "F 79%, Al 18%"}, {"frequency_cm-1": 169, "symmetry": "Au", "relative_intensity": null, "raman_active": false, "kinetic_energy": "F 61%, O 22%"}, {"frequency_cm-1": 171, "symmetry": "Ag", "relative_intensity": null, "raman_active": true, "kinetic_energy": "F 94%"}, {"frequency_cm-1": 174, "symmetry": "B2u (∥ b)", "relative_intensity": 6, "raman_active": false, "kinetic_energy": "Zn 52%, F 46%"}, {"frequency_cm-1": 183, "symmetry": "B3g", "relative_intensity": null, "raman_active": true, "kinetic_energy": "F 99%"}, {"frequency_cm-1": 193, "symmetry": "B3u (∥ a)", "relative_intensity": 2, "raman_active": false, "kinetic_energy": "Zn 53%, F 33%"}, {"frequency_cm-1": 200, "symmetry": "B2g", "relative_intensity": null, "raman_active": true, "kinetic_energy": "O 75%", "motion": "shifts H₂O groups"}, {"frequency_cm-1": 220, "symmetry": "B1g", "relative_intensity": null, "raman_active": true, "kinetic_energy": "O 72%", "motion": "shifts H₂O groups"}, {"frequency_cm-1": 225, "symmetry": "Au", "relative_intensity": null, "raman_active": false, "kinetic_energy": "O 59%, F 31%", "motion": "shifts H₂O groups"}, {"frequency_cm-1": 225, "symmetry": "B1u (∥ c)", "relative_intensity": 0, "raman_active": false, "kinetic_energy": "F 89%"}, {"frequency_cm-1": 233, "symmetry": "B2u (∥ b)", "relative_intensity": 0, "raman_active": false, "kinetic_energy": "F 93%"}, {"frequency_cm-1": 237, "symmetry": "B3u (∥ a)", "relative_intensity": 0, "raman_active": false, "kinetic_energy": "O 60%, Al 20%", "motion": "shifts H₂O groups"}, {"frequency_cm-1": 261, "symmetry": "B2g", "relative_intensity": null, "raman_active": true, "kinetic_energy": "F 97%"}, {"frequency_cm-1": 263, "symmetry": "B1g", "relative_intensity": null, "raman_active": true, "kinetic_energy": "F 86%"}, {"frequency_cm-1": 283, "symmetry": "B2u (∥ b)", "relative_intensity": 0, "raman_active": false, "kinetic_energy": "F 78%"}, {"frequency_cm-1": 283, "symmetry": "Au", "relative_intensity": null, "raman_active": false, "kinetic_energy": "F 81%"}, {"frequency_cm-1": 313, "symmetry": "Ag", "relative_intensity": null, "raman_active": true, "kinetic_energy": "F 95%"}, {"frequency_cm-1": 317, "symmetry": "B2g", "relative_intensity": null, "raman_active": true, "kinetic_energy": "F 86%"}, {"frequency_cm-1": 323, "symmetry": "B1u (∥ c)", "relative_intensity": 0, "raman_active": false, "kinetic_energy": "F 89%"}, {"frequency_cm-1": 327, "symmetry": "B1g", "relative_intensity": null, "raman_active": true, "kinetic_energy": "H 75%, F 24%", "motion": "turns H₂O groups"}, {"frequency_cm-1": 330, "symmetry": "B3u (∥ a)", "relative_intensity": 14, "raman_active": false, "kinetic_energy": "F 53%, Al 33%"}, {"frequency_cm-1": 333, "symmetry": "Ag", "relative_intensity": null, "raman_active": true, "kinetic_energy": "F 69%, O 28%"}, {"frequency_cm-1": 338, "symmetry": "B3g", "relative_intensity": null, "raman_active": true, "kinetic_energy": "O 62%, F 30%", "motion": "shifts H₂O groups"}, {"frequency_cm-1": 361, "symmetry": "B2u (∥ b)", "relative_intensity": 20, "raman_active": false, "kinetic_energy": "H 53%, F 26%"}, {"frequency_cm-1": 367, "symmetry": "B1u (∥ c)", "relative_intensity": 0, "raman_active": false, "kinetic_energy": "H 40%, F 30%, O 16%"}, {"frequency_cm-1": 368, "symmetry": "B3g", "relative_intensity": null, "raman_active": true, "kinetic_energy": "F 83%"}, {"frequency_cm-1": 371, "symmetry": "Au", "relative_intensity": null, "raman_active": false, "kinetic_energy": "F 50%, Al 33%"}, {"frequency_cm-1": 394, "symmetry": "B3u (∥ a)", "relative_intensity": 8, "raman_active": false, "kinetic_energy": "F 55%, Al 34%"}, {"frequency_cm-1": 409, "symmetry": "B1g", "relative_intensity": null, "raman_active": true, "kinetic_energy": "F 81%, H 17%"}, {"frequency_cm-1": 410, "symmetry": "B2g", "relative_intensity": null, "raman_active": true, "kinetic_energy": "F 98%", "motion": "stretches Al–F"}, {"frequency_cm-1": 411, "symmetry": "B2u (∥ b)", "relative_intensity": 3, "raman_active": false, "kinetic_energy": "F 54%, H 21%, Al 19%"}, {"frequency_cm-1": 429, "symmetry": "Ag", "relative_intensity": null, "raman_active": true, "kinetic_energy": "O 56%, F 37%", "motion": "shifts H₂O groups"}, {"frequency_cm-1": 436, "symmetry": "B1u (∥ c)", "relative_intensity": 1, "raman_active": false, "kinetic_energy": "O 41%, F 30%"}, {"frequency_cm-1": 441, "symmetry": "B2u (∥ b)", "relative_intensity": 3, "raman_active": false, "kinetic_energy": "O 57%, Zn 19%, H 15%", "motion": "shifts H₂O groups"}, {"frequency_cm-1": 444, "symmetry": "B1u (∥ c)", "relative_intensity": 1, "raman_active": false, "kinetic_energy": "H 51%, F 17%"}, {"frequency_cm-1": 479, "symmetry": "B3g", "relative_intensity": null, "raman_active": true, "kinetic_energy": "F 81%"}, {"frequency_cm-1": 493, "symmetry": "B2g", "relative_intensity": null, "raman_active": true, "kinetic_energy": "H 92%", "motion": "turns H₂O groups"}, {"frequency_cm-1": 529, "symmetry": "B3u (∥ a)", "relative_intensity": 2, "raman_active": false, "kinetic_energy": "H 78%", "motion": "turns H₂O groups"}, {"frequency_cm-1": 559, "symmetry": "Au", "relative_intensity": null, "raman_active": false, "kinetic_energy": "H 68%, F 20%", "motion": "turns H₂O groups"}, {"frequency_cm-1": 559, "symmetry": "Ag", "relative_intensity": null, "raman_active": true, "kinetic_energy": "F 96%", "motion": "stretches Al–F"}, {"frequency_cm-1": 562, "symmetry": "B1u (∥ c)", "relative_intensity": 4, "raman_active": false, "kinetic_energy": "Al 76%", "motion": "stretches Al–F"}, {"frequency_cm-1": 567, "symmetry": "B3u (∥ a)", "relative_intensity": 10, "raman_active": false, "kinetic_energy": "F 78%, Al 18%", "motion": "stretches Al–F"}, {"frequency_cm-1": 595, "symmetry": "B1u (∥ c)", "relative_intensity": 23, "raman_active": false, "kinetic_energy": "Al 60%, F 38%", "motion": "stretches Al–F"}, {"frequency_cm-1": 597, "symmetry": "B2u (∥ b)", "relative_intensity": 23, "raman_active": false, "kinetic_energy": "Al 58%, F 41%", "motion": "stretches Al–F"}, {"frequency_cm-1": 600, "symmetry": "B3g", "relative_intensity": null, "raman_active": true, "kinetic_energy": "H 91%", "motion": "turns H₂O groups"}, {"frequency_cm-1": 604, "symmetry": "B2g", "relative_intensity": null, "raman_active": true, "kinetic_energy": "F 92%", "motion": "stretches Al–F"}, {"frequency_cm-1": 607, "symmetry": "B3u (∥ a)", "relative_intensity": 5, "raman_active": false, "kinetic_energy": "H 54%, F 30%, Al 15%", "motion": "stretches Al–F"}, {"frequency_cm-1": 619, "symmetry": "Au", "relative_intensity": null, "raman_active": false, "kinetic_energy": "Al 39%, H 33%, F 28%", "motion": "stretches Al–F"}, {"frequency_cm-1": 635, "symmetry": "B1g", "relative_intensity": null, "raman_active": true, "kinetic_energy": "H 93%", "motion": "turns H₂O groups"}, {"frequency_cm-1": 652, "symmetry": "B3u (∥ a)", "relative_intensity": 2, "raman_active": false, "kinetic_energy": "H 54%, Al 23%, F 16%", "motion": "turns H₂O groups"}, {"frequency_cm-1": 685, "symmetry": "Ag", "relative_intensity": null, "raman_active": true, "kinetic_energy": "H 93%", "motion": "turns H₂O groups"}, {"frequency_cm-1": 726, "symmetry": "Au", "relative_intensity": null, "raman_active": false, "kinetic_energy": "H 88%", "motion": "turns H₂O groups"}, {"frequency_cm-1": 733, "symmetry": "B2g", "relative_intensity": null, "raman_active": true, "kinetic_energy": "H 91%", "motion": "turns H₂O groups"}, {"frequency_cm-1": 1655, "symmetry": "B3g", "relative_intensity": null, "raman_active": true, "kinetic_energy": "H 92%", "motion": "bends H₂O groups"}, {"frequency_cm-1": 1664, "symmetry": "B1u (∥ c)", "relative_intensity": 10, "raman_active": false, "kinetic_energy": "H 92%", "motion": "bends H₂O groups"}, {"frequency_cm-1": 1709, "symmetry": "B2u (∥ b)", "relative_intensity": 2, "raman_active": false, "kinetic_energy": "H 93%", "motion": "bends H₂O groups"}, {"frequency_cm-1": 1710, "symmetry": "Ag", "relative_intensity": null, "raman_active": true, "kinetic_energy": "H 93%", "motion": "bends H₂O groups"}, {"frequency_cm-1": 3566, "symmetry": "B2u (∥ b)", "relative_intensity": 7, "raman_active": false, "kinetic_energy": "H 96%", "motion": "stretches O–H symmetrically"}, {"frequency_cm-1": 3567, "symmetry": "Ag", "relative_intensity": null, "raman_active": true, "kinetic_energy": "H 96%", "motion": "stretches O–H symmetrically"}, {"frequency_cm-1": 3577, "symmetry": "B1u (∥ c)", "relative_intensity": 56, "raman_active": false, "kinetic_energy": "H 96%", "motion": "stretches O–H symmetrically"}, {"frequency_cm-1": 3590, "symmetry": "B3g", "relative_intensity": null, "raman_active": true, "kinetic_energy": "H 96%", "motion": "stretches O–H symmetrically"}, {"frequency_cm-1": 3600, "symmetry": "B1g", "relative_intensity": null, "raman_active": true, "kinetic_energy": "H 92%", "motion": "stretches O–H antisymmetrically"}, {"frequency_cm-1": 3611, "symmetry": "B2g", "relative_intensity": null, "raman_active": true, "kinetic_energy": "H 92%", "motion": "stretches O–H antisymmetrically"}, {"frequency_cm-1": 3612, "symmetry": "B3u (∥ a)", "relative_intensity": 100, "raman_active": false, "kinetic_energy": "H 92%", "motion": "stretches O–H antisymmetrically"}, {"frequency_cm-1": 3614, "symmetry": "Au", "relative_intensity": null, "raman_active": false, "kinetic_energy": "H 92%", "motion": "stretches O–H antisymmetrically"}]}, "structure": {"cell": {"a": 7.183, "b": 10.399, "c": 6.44}, "sites": [["Zn", "4a", 0, 0, 0], ["Al", "4c", 0.25, 0.25, 0.25], ["O", "8h", 0, 0.0687, 0.7067], ["H", "16j", 0.1082, 0.0905, 0.6231], ["F", "4e", 0, 0.25, 0.3131], ["F", "16j", 0.2131, 0.1277, 0.0571]], "relaxed_in": "r²SCAN", "starting_structure": "a calculated one from the Materials Project"}, "ground_state": {"method": "r²SCAN", "program": "dft", "energy_above_hull_meV_per_atom": 0, "magnetic_order": "none"}, "notes_on_the_results": {"notes": ["The Born charges, as means over directions and each element's atoms, are 2.22 for Zn, 3.00 for Al, −0.98 for O, 0.55 for H and −1.09 for F. A line's dipole needn't follow from the mean Born charges, since their principal values run from 0.32 to 0.94 for H and from −1.61 to −0.72 for F."]}, "run_times": {"this_property": ["r²SCAN DFPT Γ-point phonons, permittivity and Born charges with their ground state (26 atoms, 48 k-points, further k-points of its own for the field's response): 42 s on 16 vCPUs (AMD EPYC)."]}}